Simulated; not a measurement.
{"film": "amorphous In–Ga–Zn oxide (In:Ga:Zn = 5:1:6)", "defect": "an oxygen vacancy", "method": "Plane-wave PAW DFT in VASP 6.6.1, with the potentials In_d, Ga_d_GW, Zn, O and H, at 450 eV, in a periodic amorphous cell of about 72 metal atoms, made self-consistent at the one k-point (¼, ¼, ¼). Each run begins with a rough one in PBEsol, which in a charged cell gives a BRMIX warning, as it starts from neutral atoms. Every run is a single point at a structure that r²SCAN relaxed in our DFT code, in a cell that a learned potential had quenched. A defect's structure is a minimum from a search about one site. It needn't be the lowest there, nor its charge the stable one. The cell has one defect for about 100 O, and a uniform background cancels any charge. Its O are matched to the perfect film's by the least movement, which also names any vacant site, and a distance from the defect is from the nearest of that site and its H. r²SCAN and LAK are meta-GGAs, and HSE06 is a screened hybrid. A hyperfine coupling, as ESR or ENDOR sees it, is between the cell's one unpaired electron and a nucleus, with the atoms at rest, scalar relativity and no spin–orbit coupling. It has an isotropic (Fermi contact) part and a dipolar one, and its principal values include both. The core's polarisation is included for O, and left out for the metals. The nuclear g-factors are 5.586 for ¹H, −0.758 for ¹⁷O, 1.231 for ¹¹⁵In, 1.344 for ⁶⁹Ga and 0.350 for ⁶⁷Zn, from PySCF's table. An atom's spin is that within its own sphere, so the atoms' spins add up to less than one, and H's small sphere holds only about 37% of a neutral H atom's. The spread is the share of the atoms over which the spin lies, by the participation ratio of their spins' sizes. The pattern's standard deviation is that in field of all the ESR lines together, resolved splittings included, from the couplings of all the cell's In, Ga and H, taken as those isotopes, over all directions, at a g of 2 and in a much greater field. It isn't one line's width, and where one nucleus gives most of it, ESR may see separate lines. In, Ga and Zn count as bonded to O within 2.65, 2.35 and 2.5 Å, and to H within 2.45, 2.2 and 2.25, and H to O within 1.3.", "film's_making": "The film is modelled by 7 cubic, periodic and stoichiometric cells of 162 atoms, with no surface and no hydrogen of their own. A learned potential cooled each from a melt, at 10 K/ps from 1,900 to 700 K, at no pressure. 1 more of this film's cells was dropped for beginning to crystallise. r²SCAN relaxed the cells to zero pressure, though a cube keeps a shear stress of about 1 GPa, and aged them: it put a vacancy (neutral, and +2) or a proton at each O, or a hydride beside each metal atom, relaxed, undid that and relaxed again, and kept any form that was over 0.04 eV lower with no O–O or metal–metal bond. A wider search can still find lower ones. A sputtered or ALD film isn't made so, and its structure may differ.", "known_errors": "Such a form is almost never the stable one, and many sites have none. Of about 2,100, 99% lay over the mean of the two neighbouring charges in HSE06, and a neutral H atom by 1.7 to 3.2 eV. In eight small radicals in r²SCAN, each element's largest principal values were on average within 3% of those of PySCF with all electrons. In another, whose spin lies in a p orbital of O, r²SCAN's isotropic part there was 50% too large, and HSE06's 4%. At a Zn with spin in its d shell, the core's term that is left out can exceed the isotropic coupling. In six defects' cells in r²SCAN, four k-points moved the largest isotropic coupling by at most 3%, though in three the gap closed, so a larger cell, which wasn't tried, might not hold the electron so. LAK's and HSE06's values are at r²SCAN's structure, and would differ at their own. No second code has repeated a film.", "lab_check": "Against the largest principal values at ten nuclei, of interstitial Zn in ZnSe, H in CaF₂, muonium in MgO and the radicals ZnH, GaO and InO, HSE06's median miss was 5%, with eight within 30%, which passes our bars of 15% and three quarters. r²SCAN's was 5%, and LAK's 6%. But the only Ga and In among them, in GaO and InO, were 46 and 68% too small in HSE06, 30 and 44% in r²SCAN, and 10 and 12% in LAK. We found no measured coupling of a vacancy, or in a film.", "series": "Hyperfine couplings: oxygen vacancies in amorphous In–Ga–Zn oxide (In:Ga:Zn = 5:1:6)", "cell": {"name": "cell 1, site 137", "atoms_with_no_defect": "In30 Ga6 Zn36 O90", "side_Å": 12.66, "film's_density_g/cm³": 6.14}, "charge": "+1", "metals_about_the_vacant_site_in_the_perfect_film": "InZn3", "atoms_within_4_Å_of_the_defect_or_described_below,_by_their_numbers_in_this_cell,_xyz_in_Å": "the vacant site: 0.00 0.00 0.00; Zn 70: 1.26 1.11 0.73; In 18: -0.28 0.85 -1.84; Zn 71: 1.72 -1.85 0.26; O 127: 1.91 -0.47 1.62; O 96: -0.53 -1.25 -2.23; O 97: -0.27 0.99 2.55; Zn 67: -1.83 0.01 2.16; O 140: 0.27 -3.20 0.18; O 78: 2.82 1.51 -0.54; O 121: 2.51 -1.52 -1.47; O 89: -2.67 -1.43 1.27; O 75: 0.50 2.80 -1.75; O 131: 1.07 2.96 1.29; O 145: 1.34 0.61 -3.27; Zn 58: 1.39 -1.36 -3.12; O 112: -2.75 1.79 1.67; In 28: -1.55 -3.20 1.19; In 9: -3.50 -1.21 -0.76; In 19: -1.09 2.98 2.17; O 87: -1.86 1.02 -3.26; In 5: -0.80 -3.36 -1.82; In 3: -1.98 -1.03 -3.79", "about_this_form": ["This form is a separate and much higher structure, and not the next lower charge's form with one electron fewer.", "In r²SCAN this form's highest filled level lies over the conduction edge or within 0.6 eV of it, so in a larger cell the band may take its electrons."], "electrons": "one more than O²⁻, OH⁻, H⁻ and H₂ need", "spin's_spread": {"r²SCAN": 0.048, "LAK": 0.045, "HSE06": 0.038}, "atom_with_the_most_spin_in_its_sphere": {"r²SCAN": "In 18", "LAK": "In 18", "HSE06": "In 18"}, "nuclei,_which_are_any_H_and_the_atoms_with_the_most_spin_or_contact_density": [{"nucleus": "¹¹⁵In of atom 18", "neighbours": "O at 2.10, 2.13, 2.15 and 2.17 Å; nearest metal Zn at 3.01 Å", "from_the_defect_Å": 2.05, "in_the_perfect_film": "O at 2.10, 2.15, 2.18, 2.18, 2.21 and 2.25 Å; nearest metal Zn at 3.11 Å", "moved_from_there_Å": 0.24, "spin_in_s,_p_and_d": {"r²SCAN": "0.086 0.068 0.012", "LAK": "0.094 0.076 0.008", "HSE06": "0.104 0.070 0.013"}, "isotropic_coupling_MHz": {"r²SCAN": 2658, "LAK": 2798, "HSE06": 2934}, "principal_values_MHz": {"r²SCAN": [2585, 2588, 2801], "LAK": [2715, 2723, 2955], "HSE06": [2851, 2858, 3092]}}, {"nucleus": "¹⁷O of atom 75", "neighbours_(and_how_many_O_each_metal_has)": "Zn at 1.96 Å (4 O), In at 2.10 Å (4 O), In at 2.16 Å (6 O), Ga at 2.19 Å (5 O)", "from_the_defect_Å": 3.34, "in_the_perfect_film": "Zn at 1.93 Å (3 O), Ga at 2.08 Å (5 O), In at 2.15 Å (6 O), In at 2.20 Å (6 O)", "moved_from_there_Å": 0.14, "spin_in_s,_p_and_d": {"r²SCAN": "0.007 0.100 0.000", "LAK": "0.007 0.102 0.000", "HSE06": "0.008 0.103 0.000"}, "isotropic_coupling_MHz": {"r²SCAN": -57, "LAK": -62, "HSE06": -60}, "principal_values_MHz": {"r²SCAN": [-38, -38, -96], "LAK": [-44, -44, -99], "HSE06": [-39, -40, -101]}}, {"nucleus": "¹⁷O of atom 96", "neighbours_(and_how_many_O_each_metal_has)": "Zn at 2.11 Å (4 O), In at 2.14 Å (5 O), In at 2.15 Å (4 O), In at 2.17 Å (6 O)", "from_the_defect_Å": 2.61, "in_the_perfect_film": "Zn at 2.05 Å (4 O), In at 2.08 Å (5 O), In at 2.17 Å (6 O), In at 2.18 Å (6 O)", "moved_from_there_Å": 0.2, "spin_in_s,_p_and_d": {"r²SCAN": "0.008 0.064 0.000", "LAK": "0.008 0.070 0.000", "HSE06": "0.009 0.063 0.000"}, "isotropic_coupling_MHz": {"r²SCAN": -70.0, "LAK": -73.2, "HSE06": -74.4}, "principal_values_MHz": {"r²SCAN": [-57.7, -57.9, -94.5], "LAK": [-60.8, -61.1, -97.7], "HSE06": [-61.9, -62.1, -99.3]}}, {"nucleus": "⁶⁷Zn of atom 70", "neighbours": "O at 1.93, 1.94, 2.05 and 2.38 Å; nearest metal In at 3.01 Å", "from_the_defect_Å": 1.83, "in_the_perfect_film": "O at 1.94, 1.94, 1.98, 2.12 and 2.33 Å; nearest metal Zn at 2.75 Å", "moved_from_there_Å": 0.2, "spin_in_s,_p_and_d": {"r²SCAN": "0.020 0.026 0.012", "LAK": "0.019 0.028 0.013", "HSE06": "0.022 0.028 0.010"}, "isotropic_coupling_MHz": {"r²SCAN": 89, "LAK": 83, "HSE06": 93}, "principal_values_MHz": {"r²SCAN": [82, 84, 101], "LAK": [75, 77, 97], "HSE06": [87, 88, 106]}}, {"nucleus": "¹¹⁵In of atom 5", "neighbours": "O at 2.06, 2.12, 2.15, 2.17, 2.17 and 2.27 Å; nearest metal In at 3.11 Å", "from_the_defect_Å": 3.91, "in_the_perfect_film": "O at 2.06, 2.13, 2.16, 2.17, 2.17 and 2.28 Å; nearest metal Zn at 3.09 Å", "moved_from_there_Å": 0.05, "spin_in_s,_p_and_d": {"r²SCAN": "0.001 0.001 0.001", "LAK": "0.001 0.001 0.001", "HSE06": "0.001 0.001 0.001"}, "isotropic_coupling_MHz": {"r²SCAN": 41.9, "LAK": 31.1, "HSE06": 39.8}, "principal_values_MHz": {"r²SCAN": [39.9, 40.5, 45.3], "LAK": [29.2, 29.7, 34.5], "HSE06": [37.7, 38.1, 43.7]}}, {"nucleus": "¹¹⁵In of atom 3", "neighbours": "O at 2.10, 2.11, 2.12, 2.14 and 2.18 Å; nearest metal Zn at 2.96 Å", "from_the_defect_Å": 4.4, "in_the_perfect_film": "O at 2.08, 2.08, 2.08, 2.18 and 2.24 Å; nearest metal Zn at 2.94 Å", "moved_from_there_Å": 0.13, "spin_in_s,_p_and_d": {"r²SCAN": "0.002 0.000 0.000", "LAK": "0.001 0.000 0.000", "HSE06": "0.002 0.000 0.000"}, "isotropic_coupling_MHz": {"r²SCAN": 57.0, "LAK": 41.2, "HSE06": 52.5}, "principal_values_MHz": {"r²SCAN": [55.5, 56.1, 59.2], "LAK": [39.9, 40.3, 43.4], "HSE06": [51.1, 51.6, 54.7]}}], "ESR_pattern's_standard_deviation_mT": {"whole": {"r²SCAN": 273.2, "LAK": 287.4, "HSE06": 301.4}, "without_the_nucleus_that_adds_most": {"r²SCAN": 11.2, "LAK": 7.7, "HSE06": 9.4}}, "run_times": ["r²SCAN single point with spin, and hyperfine couplings, in VASP (161 atoms): 1,214 s on 16 vCPUs (Intel Xeon).", "LAK single point with spin, and hyperfine couplings, in VASP (161 atoms): 1,862 s on 16 vCPUs (Intel Xeon).", "HSE06 single point with spin, and hyperfine couplings, in VASP (161 atoms): 4,030 s on 32 vCPUs (Intel Xeon)."]}